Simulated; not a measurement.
{"formula": "V13W3", "space_group": "Amm2", "property": "optical response and colour of a metal", "method": {"name": "r²SCAN", "program": "dft", "known_error": "In our tests on 21 metals, its reflectance near 633 nm missed the measured one by 4 percentage points in the median, but by 19 to 28 in copper, TiN and AuAl₂, and in an earlier test by 38 in VN."}, "notes": ["The spectrum is that of independent particles, without local fields or spin–orbit coupling. The free electrons' damping isn't calculated, but taken as 0.1 eV. The transitions between bands are smeared by 0.1 eV, and their lifetimes, which would smooth peaks and dips, are left out.", "A reflectance is a flat surface's at normal incidence, and the colour is that of its mirror reflection in daylight. They and ε are means over polarisations. The film is free-standing and has that mean ε, and the sunlight is AM1.5G. The sphere is far smaller than the wavelength, and a value for a range is a mean over photon energy. The dip is the lowest clear local minimum from 390 to 750 nm, and its place is only rough.", "The lowest plasmon is taken as the first energy at which ε₁ rises through zero with an ε₂ under 2, or under 5 if that zero is sharp. The strongest peak of energy loss can lie far higher. Over 8 eV ε₁ often grazes zero, so the plasmon can be many eV wide, and another zero could have counted. Its energy hasn't been tested against measurement."], "structure": {"cell": {"a": 6.049, "b": 8.474, "c": 8.589}, "sites": [["V", "2a", 0, 0, 0], ["V", "2a", 0, 0, 0.4932], ["V", "2b", 0.5, 0, 0.4942], ["V", "4c", 0.2485, 0, 0.2491], ["V", "4d", 0, 0.248, 0.2467], ["V", "4e", 0.5, 0.2479, 0.2477], ["V", "8f", 0.2484, 0.2492, 0.4969], ["W", "2b", 0.5, 0, 0.0014], ["W", "4c", 0.2484, 0, 0.7448]], "relaxed_in": "r²SCAN", "starting_structure": "a calculated one from the Alexandria database"}, "values": {"unscreened_plasma_energy_of_free_electrons_eV": 6.9, "least_unscreened_plasma_energy_over_polarisations_eV": 6.84, "polarisation_of_plasmon_and_onset": "none, as they are those of the mean ε", "lowest_plasmon_eV": 10.88, "interband_onset_eV": null, "reflectance_percent": {"450 nm": 53, "550 nm": 54, "633 nm": 54, "650 nm": 54}, "permittivity_at_633_nm": {"ε1": 2.9, "ε2": 23}, "dip_in_reflectance": {"wavelength_nm": 420, "reflectance_percent": 51}, "interband_ε2": {"0.5 eV": 32, "0.75 eV": 14, "1 eV": 13, "1.25 eV": 15, "1.5 eV": 18, "2 eV": 23, "3 eV": 20, "5 eV": 12}, "colour_CIELAB": {"L*": 79, "a*": -2, "b*": 1, "C*": 2}, "sunlight_absorbed_by_an_opaque_piece_percent": 36, "daylight_through_a_10_nm_film_percent": 18, "width_of_hyperbolic_range_eV": 0.0, "absorption_of_a_small_sphere_in_water_um2_per_um3": {"400 to 700 nm": 11, "700 to 1350 nm": 5.8}, "mean_interband_ε2_from_800_to_2500_nm": 16}, "ground_state": {"method": "r²SCAN", "program": "dft", "energy_above_hull_meV_per_atom": 15, "magnetic_order": "none"}, "notes_on_the_results": {"notes": ["The free electrons' plasma energy is 6.90 eV (6.9 along a, 6.9 along b and 6.8 along c). The mean ε₁ first rises through zero at 1.57 eV, but with an ε₂ of 20 that is too damped to count as a plasmon. The lowest zero that is sharp, or has little loss, is the plasmon at 10.88 eV.", "Up to 8 eV, the mean ε₂ of the transitions between bands has local peaks of 25 at 2.4 eV and 27 at 3.8 eV. It is already over 1 at 0.3 eV, the lowest energy that is looked at, so no onset is given. A clear window, in which it stays under 1 just above the plasmon, is looked for only where the plasmon lies under 5 eV.", "The absorption of a small sphere of it in water has no strong, clear peak between 0.5 and 5 eV, but rises to 31 μm² per μm³ by 5 eV. The sphere's plasmon needs ε₁ near −3.5 and a small ε₂.", "From 3.68 eV to 3.76 eV, ε₁ is negative for one polarisation and positive for another. But to count as hyperbolic it has to be larger in size than ε₂ in both, and no such range is 0.05 eV wide. Within that stretch it comes nearest at 3.71 eV, where ε is −0.96 + 28i along a, 1.0 + 27i along b and −0.45 + 25i along c."]}, "run_times": {"this_property": ["r²SCAN single point with independent-particle optics (16 atoms, 250 k-points, 261 bands, k·p interpolation between the k-points): 6.4 min on 4 vCPUs (AMD EPYC)."]}}